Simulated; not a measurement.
{"formula": "Sr3AgSbO6", "space_group": "R-3c", "property": "large polarons", "method": {"name": "r²SCAN, by Fröhlich's model and Feynman's solution of it, from the band masses, the Born charges and the vibrations at Γ", "program": "dft", "known_error": "In our tests on six simple semiconductors and halides, the electrons' coupling lay within 20% of the value that follows from measurements in five (listed by Devreese, arXiv:cond-mat/0004497) and was half of it in CuCl (whose measured phonon we took from memory), and holes, edges of d or f bands and compounds of Pb, Bi or Po weren't tested."}, "notes": ["Spin–orbit coupling is left out. Where an edge is made of the levels of Sb, other than s levels, it can change that carrier's mass severalfold, and the other values change with the mass.", "Masses are in electron masses, at the polar phonons' energy from each band edge, and α is the Fröhlich coupling. The model leaves out short-range forces, which can trap a carrier whatever its α.", "Here k is in the reciprocal vectors of the cell that is given.", "The remaining notes are on the crystal's structure and ground state.", "r²SCAN puts Cu's and Ag's filled d levels too high, so such a compound's gap is typically 0.8 to 1.5 eV too narrow, and can close."], "structure": {"cell": {"a": 9.722, "c": 11.971}, "sites": [["Ag", "6a", 0, 0, 0.25], ["Sr", "18e", 0.348, 0, 0.25], ["Sb", "6b", 0, 0, 0], ["O", "36f", 0.0246, 0.1811, 0.4048]], "relaxed_in": "r²SCAN", "starting_structure": "a guess, made by putting other elements into another crystal's structure, and relaxing or resizing it with learned potentials"}, "values": {"electron_frohlich_coupling": 2.01, "electron_polaron_binding_meV": 106, "electron_polaron_mass_m_e": 0.58, "hole_frohlich_coupling": 8.17, "hole_polaron_binding_meV": null, "hole_polaron_mass_m_e": null, "mean_longitudinal_polar_phonon_meV": 51}, "ground_state": {"method": "r²SCAN", "program": "dft", "energy_above_hull_meV_per_atom": 0, "magnetic_order": "none"}, "notes_on_the_results": {"notes": ["ε∞ is 3.77 and ε₀ is 13.6, and 1/ε∞ − 1/ε₀, as a mean over directions, is 0.192. The longitudinal polar modes that screen most lie between 29 and 77 meV.", "Electrons, at Γ: the conductivity mass is 0.39, and α uses ⟨√m⟩² = 0.39. Summed over the polar modes, α is 2.01, and with a mean phonon of 51 meV the length √(ħ/2mω) is 13.9 Å. The polaron is bound by 106 meV, and its mass is 0.58.", "Holes, at the zone-boundary point k = (0, 0.5, 1): the conductivity mass is 4.9, and α uses ⟨√m⟩² = 6.1. Summed over the polar modes, α is 8.17, and with a mean phonon of 51 meV the length √(ħ/2mω) is 3.5 Å. The polaron is bound by 507 meV, and its mass is 490. With the band's anisotropy, the coupling adds to the polaron's mass, to first order, as α = 11.63 would in a round band. By direction and band, the masses run from about 1.8 to 140 or more, so one mass stands for them only roughly. The polaron's binding and mass count as no value, since so strongly coupled a carrier may well trap itself and hop, which a large polaron's model doesn't describe.", "Each band within 0.12 eV of an edge is calculated out to 0.4 Å⁻¹ from it, and interpolated smoothly between the calculated directions. The conductivity mass is from the carriers' mean squared speed in those bands, by Boltzmann's weights. Their kT is set to two fifths of the phonons' energy, so that a parabolic band's current would be carried at that energy.", "For the coupling and the range of masses, a band is taken as a parabola in each direction, which understates α and the polaron's mass where it flattens further out. Where it doesn't reach the phonons' energy, the parabola is fitted where it comes nearest to that, and is rough. In the coupling, a split-off band counts by its Boltzmann factor at 300 K, or is left out if it's over 0.04 eV away and flat in some direction. A polaron's mass is the conductivity mass times the factor that Feynman's whole solution gives for the ellipsoid that best fits its band."]}, "run_times": {"this_property": ["r²SCAN DFPT Γ-point phonons, permittivity and Born charges with their ground state (22 atoms, 54 k-points, further k-points of its own for the field's response): 75 s on 16 vCPUs (AMD EPYC).", "r²SCAN single point with band energies, 2 runs (22 atoms, 32 k-points): 12 s (bands at 56 k-points) and 44 s (bands at 105 k-points) on 16 vCPUs (Intel Xeon).", "Together these used 35 vCPU-minutes."]}}